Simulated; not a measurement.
{"material": "amorphous Zn₇₂Sn₂₈ oxide", "family": "amorphous oxide semiconductors", "design": {"base": "Zn", "second": "Sn", "second_percent": 28, "third": null, "third_percent": 0, "fourth": null, "fourth_percent": 0}, "nominal_atomic_percent": {"O": 56.14, "Sn": 12.28, "Zn": 31.58}, "method": "One cell of this glass, which learned potentials quenched from the melt and DFT then relaxed. One cell's values scatter about the glass's. Springs kept the hot anions from pairing. So fast a quench leaves more disorder than a real glass has, and the composition may really crystallise or unmix. VASP then calculated the cells in r²SCAN+rVV10 at one k-point, without spin. A cell counts as relaxed if no force is over 0.15 eV/Å. A learned potential proposes how the ions follow a strain or a field, and directions in which it slides are pinned. That can leave one cell's modulus a fifth too high. The moduli are Voigt's averages, an upper bound. Neighbours are counted within 1.32 times the cation's usual distance to its three nearest anions, and their means are over the cations. The mean bond length averages each kind of bond's median. The formation energy is from the elements' crystals and molecules, whose runs had their own cutoff and k-meshes, with no correction. The electrons' responses are plain r²SCAN's. ε∞ is from our DFT code, by perturbation theory on a 3×3×3 mesh, with the cells as VASP had relaxed them. The ions' part of κ is VASP's, with Born charges from a finite field at one k-point. The spectrum is VASP's, of independent electrons on a 3×3×3 mesh, with the empty bands raised by HSE06's shift. Tauc's line is fitted where α is 30,000 to 200,000 per cm, and no gap is given where it ends well below the cells' lowest transitions. The index is at 633 nm, from our DFT code's ε∞, with that spectrum's dispersion.", "check_against_measurements": {"summary": "Against measurements on dense films and bulk glasses of oxides and oxynitrides, this method's mean error, and its root-mean-square error in a change, were: density 1% low and 5% (45 cases); Young's modulus 18% low and 21% (29 cases); index 1% high and 3% (34 cases); dielectric constant κ 3% low and 37% (76 cases); Tauc gap 13% low and 23% (31 cases, and 1 with no value). Over amorphous materials of all sorts, they were 1% high and 2% for 50 bond lengths, and 1% high and 13% for 53 coordination numbers. No formation energy or thermal conductivity was compared. Those cases had ε∞ from VASP's finite field at one k-point, so the index and κ with our DFT code's ε∞ haven't been compared with measurements.", "properties": {"density": {"bar": "met", "least_change_taken_as_resolved": "12%"}, "Young's modulus": {"bar": "missed, with an error in a change of 21% (23% among films), against a bar of 11% and 64% for predicting no change", "least_change_taken_as_resolved": "26%"}, "refractive index": {"bar": "missed, with an error in a change of 4.1% among films, against a bar of 3.5% and 19% for predicting no change", "least_change_taken_as_resolved": "7%"}, "dielectric constant κ": {"bar": "missed, with an error in a change of 37% (45% among films), against a bar of 15% and 90% for predicting no change", "least_change_taken_as_resolved": "57%"}, "mean bond length": {"bar": "missed, with an error in a change of 2.7% among films, against a bar of 2% and 22% for predicting no change", "least_change_taken_as_resolved": "4%"}, "mean coordination number": {"bar": "missed, with an error in a change of 13% (15% among films), against a bar of 10% and 69% for predicting no change", "least_change_taken_as_resolved": "17%"}}}, "atoms_in_the_cell": {"O": 55, "Sn": 12, "Zn": 31}, "density_g_per_cm3": 6.051, "youngs_modulus_gpa": 105.26, "mean_coordination": 4.744, "mean_bond_length_angstrom": 2.012, "formation_energy_ev_per_atom": -1.655, "static_dielectric_constant": 13.779, "refractive_index": 2.117, "bulk_modulus_gpa": 117.01, "shear_modulus_gpa": 38.983, "electronic_dielectric_constant": 4.242, "hse06_gap_between_levels_at_gamma_ev": 2.61, "failures": [], "structure_from_the_learned_potential": {"cubic_cell_side_angstrom": 10.627, "positions_angstrom": {"O": [[7.717, 6.029, 10.441], [4.225, 6.458, 6.398], [3.919, 8.299, 10.027], [3.099, 3.174, 10.48], [0.95, 10.586, 5.906], [5.421, 1.757, 10.24], [5.405, 2.717, 2.674], [3.0, 8.852, 6.903], [6.427, 5.547, 3.752], [5.861, 7.577, 1.474], [5.987, 8.434, 4.475], [0.481, 6.662, 2.896], [1.639, 5.89, 5.375], [8.136, 1.935, 1.004], [3.964, 0.892, 7.207], [1.099, 2.802, 4.751], [4.901, 5.964, 8.989], [8.663, 1.918, 3.913], [0.009, 4.02, 10.16], [8.439, 7.619, 2.209], [10.419, 9.761, 3.455], [3.236, 9.032, 4.252], [3.246, 0.213, 10.12], [4.753, 3.251, 8.009], [8.306, 10.15, 5.957], [2.67, 0.924, 2.966], [9.783, 5.659, 8.096], [3.782, 6.53, 3.337], [10.466, 7.484, 10.619], [8.441, 4.408, 2.224], [7.183, 5.964, 6.931], [1.69, 8.891, 1.438], [9.334, 4.884, 5.334], [7.14, 3.066, 5.967], [7.498, 10.4, 2.684], [5.356, 4.978, 1.343], [10.289, 7.537, 6.12], [9.535, 9.839, 0.937], [2.097, 6.997, 8.509], [9.84, 2.536, 6.949], [5.664, 8.699, 7.247], [6.815, 1.075, 7.738], [2.487, 6.134, 0.435], [6.947, 10.099, 10.148], [0.97, 9.467, 9.167], [4.332, 3.714, 5.236], [5.45, 0.66, 4.97], [1.972, 4.462, 7.805], [0.106, 1.963, 1.854], [4.66, 10.037, 1.92], [8.58, 8.629, 8.382], [1.612, 1.619, 8.271], [9.286, 0.928, 9.227], [7.737, 3.518, 9.048], [2.729, 4.157, 2.942]], "Sn": [[7.362, 1.598, 9.714], [0.889, 6.076, 7.232], [3.553, 1.863, 9.016], [4.134, 7.673, 8.095], [9.272, 0.677, 2.409], [1.856, 7.965, 10.278], [10.359, 8.248, 1.98], [7.273, 5.992, 1.786], [5.411, 2.157, 6.43], [4.691, 8.331, 2.98], [9.691, 9.626, 9.602], [4.699, 4.578, 3.354]], "Zn": [[6.04, 7.166, 5.903], [8.352, 1.412, 6.38], [7.397, 4.832, 5.222], [8.69, 7.116, 7.241], [2.633, 10.625, 1.277], [4.534, 6.444, 0.255], [7.295, 9.101, 1.263], [7.345, 2.81, 2.69], [9.596, 3.372, 1.024], [2.421, 4.116, 5.113], [3.911, 4.836, 7.445], [5.029, 10.144, 10.532], [8.699, 4.058, 7.413], [10.351, 6.25, 4.543], [7.078, 10.069, 4.497], [6.673, 5.166, 8.992], [2.917, 7.384, 5.219], [4.651, 0.973, 3.198], [1.921, 4.558, 9.9], [1.025, 1.867, 6.423], [4.837, 3.195, 0.733], [2.13, 5.919, 2.327], [10.042, 9.441, 5.568], [1.899, 10.258, 7.649], [1.726, 10.292, 4.132], [1.648, 2.543, 2.802], [7.112, 9.776, 7.847], [10.566, 2.431, 8.936], [9.578, 5.769, 10.058], [9.837, 3.177, 4.698], [4.414, 9.895, 5.995]]}}, "structure_relaxed_by_dft": {"cubic_cell_side_angstrom": 10.593, "positions_angstrom": {"O": [[7.677, 6.008, 10.413], [4.204, 6.423, 6.363], [3.91, 8.278, 9.983], [3.085, 3.167, 10.468], [0.951, 10.562, 5.896], [5.398, 1.743, 10.22], [5.393, 2.717, 2.685], [2.98, 8.807, 6.876], [6.404, 5.564, 3.763], [5.844, 7.56, 1.461], [5.981, 8.406, 4.445], [0.464, 6.624, 2.867], [1.622, 5.874, 5.344], [8.117, 1.935, 0.996], [3.934, 0.883, 7.181], [1.115, 2.778, 4.733], [4.869, 5.932, 8.962], [8.649, 1.897, 3.909], [0.011, 4.018, 10.135], [8.414, 7.602, 2.218], [10.391, 9.733, 3.451], [3.231, 9.02, 4.239], [3.216, 0.201, 10.072], [4.748, 3.237, 7.995], [8.275, 10.097, 5.956], [2.672, 0.932, 2.952], [9.736, 5.642, 8.075], [3.77, 6.514, 3.328], [10.429, 7.458, 10.586], [8.417, 4.401, 2.244], [7.145, 5.92, 6.909], [1.693, 8.853, 1.435], [9.318, 4.868, 5.326], [7.125, 3.046, 5.942], [7.472, 10.378, 2.668], [5.35, 4.966, 1.351], [10.251, 7.515, 6.104], [9.513, 9.815, 0.929], [2.081, 6.959, 8.473], [9.81, 2.533, 6.92], [5.644, 8.654, 7.21], [6.78, 1.068, 7.711], [2.487, 6.12, 0.427], [6.927, 10.063, 10.109], [0.96, 9.433, 9.124], [4.324, 3.698, 5.232], [5.435, 0.654, 4.956], [1.952, 4.423, 7.762], [0.122, 1.95, 1.827], [4.649, 10.008, 1.896], [8.531, 8.577, 8.373], [1.604, 1.628, 8.265], [9.253, 0.924, 9.179], [7.706, 3.503, 9.025], [2.726, 4.152, 2.933]], "Sn": [[7.333, 1.589, 9.684], [0.87, 6.041, 7.199], [3.54, 1.861, 8.999], [4.122, 7.633, 8.058], [9.253, 0.678, 2.393], [1.847, 7.94, 10.231], [10.33, 8.228, 1.977], [7.251, 5.982, 1.792], [5.392, 2.148, 6.411], [4.671, 8.31, 2.965], [9.651, 9.593, 9.564], [4.687, 4.571, 3.355]], "Zn": [[6.017, 7.117, 5.848], [8.331, 1.397, 6.368], [7.387, 4.799, 5.192], [8.639, 7.089, 7.211], [2.623, 0.003, 1.271], [4.524, 6.429, 0.257], [7.265, 9.075, 1.252], [7.327, 2.788, 2.691], [9.567, 3.375, 1.028], [2.411, 4.111, 5.096], [3.892, 4.807, 7.412], [5.004, 10.094, 10.478], [8.661, 4.049, 7.388], [10.306, 6.242, 4.517], [7.065, 10.043, 4.482], [6.637, 5.141, 8.956], [2.884, 7.374, 5.203], [4.651, 0.968, 3.176], [1.92, 4.552, 9.87], [1.039, 1.875, 6.418], [4.828, 3.188, 0.74], [2.124, 5.907, 2.315], [10.02, 9.411, 5.557], [1.917, 10.238, 7.633], [1.726, 10.29, 4.128], [1.653, 2.547, 2.777], [7.083, 9.733, 7.809], [10.525, 2.432, 8.915], [9.537, 5.753, 10.034], [9.823, 3.153, 4.705], [4.395, 9.856, 5.966]]}}, "run_times": ["r²SCAN response to a field in our DFT code, 4 runs (98 atoms): 28 to 33 s each on one H100."]}